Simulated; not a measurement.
{"step": "TaCp(NH)* → Ta(NH)* + (Cp)*", "abbreviations": {"Cp": "cyclopentadienyl, C5H5"}, "face": "ε-TaN(10-11)", "about": "Part of a network of reactions for the thermal atomic layer deposition of TaN on itself. The slab was cut from the crystal at rev-vdW-DF2's lattice (a = 5.210, c = 2.913 Å), and is 9.2 Å thick, with its lowest 58% of atoms held and N outermost. In rev-vdW-DF2 it had the lowest surface energy of 12 endings with the film's own formula, of 4 low-index faces that aren't polar, each in its smallest cell. In rev-vdW-DF2's tests of this slab with Cl, CO and an adatom, a finer k-mesh than the energies' moved an energy of adsorption by up to 0.02 eV (0.7%), a wider cell (where the site was the same) by 0.006 eV (0.3%), and more held layers by 0.03 eV (1.1%), where the percentages are of those energies' mean size. Vibrations are taken on a rigid slab, so by the reduced mass the stretch of a bond to one of its N, other than H's, can be a quarter or more too low. The film is taken to be this form of the crystal, though it may grow in another, or be amorphous.", "method": "Plane-wave PAW DFT in our DFT code. rev-vdW-DF2 made the structures and vibrations, from starts that learned potentials proposed, and r²SCAN+rVV10, optB88-vdW and RPBE are single points on those structures. optB88-vdW is close kin to rev-vdW-DF2, so their agreement shows little, and RPBE has no dispersion, so it binds large fragments too weakly. A star marks what is adsorbed. Each fragment is alone in its cell on a clean face, where a film that grows is crowded and rough. Energies are electronic, with no zero-point energy unless they say so. The slab is Ta48N48, with its lowest 56 atoms held, in a cell of 1.12 nm² by 27.5 Å, with a dipole correction. Its k-mesh is 2×2 shifted for structures and 3×3 shifted for energies, which are extrapolated from a Gaussian smearing of 0.2 eV. Each energy had a search for lower electronic states. rev-vdW-DF2's also tested for a magnet, and the other methods have spin only where it found one. Wavenumbers are with the slab held still, so by the reduced mass the stretch of a bond to one of its atoms is too low, by up to about half where that atom is much the lighter. Reactants and products are each at their lowest found, and apart, from runs that aren't among those timed here. Atoms count as bonded within 1.22 times the sum of their covalent radii plus 0.1 Å, and hollows of different stacking aren't told apart.", "search": "The learned potential PET-MAD began 64 scans, and refined the lowest, which it also tried at 24 other places. Another learned potential climbed from 32 copies of the lowest tops. DFT tried 2 of the lowest paths, and a lower one may exist. Moves between sites and conformers are taken to be faster than the step. One calculator jumped between all these structures, which is the likely cause of any warning on its trajectory's energy.", "known_errors": ["Against 15 barriers of small molecules on Ru, Rh, Ir and NiAl, derived from measurements (three are those of functionals that match molecular beams, one of them RPBE), the mean absolute error was 0.41 eV (46% of the mean size) in rev-vdW-DF2, 0.50 (55%) in r²SCAN+rVV10, 0.35 (39%) in optB88-vdW and 0.16 (18%) in RPBE. On average rev-vdW-DF2 put the 7 from the gas 0.56 eV (77%) too low, the 5 splittings on the surface 0.29 eV (31%) too low and the 3 recombinations 0.28 eV (22%) too high. In rev-vdW-DF2, 29 differences between them of over 0.2 eV (0.87 on average) were 58% off, and 86% had the right sign. So rev-vdW-DF2 missed our pass mark (0.2 eV and 25%, with differences under 50% off and 85% right in sign). RPBE met it. Trends between faces are barely tested. No measured case had a halogen, a precursor or a large ligand, or was on Mo or a silicide.", "In all 26 whole reactions that were checked against tabulated enthalpies (of metal halides, carbonyls and RuO₄), all four methods put the way from the gaseous precursor to the film too far uphill, by a mean 1.6 to 1.9 eV a molecule (47% to 57% of the mean size). Their spread doesn't show this error, and how it's shared among the steps is unknown.", "A random 162 steps were searched again on PET-MAD alone, about three times as hard and from another seed. In rev-vdW-DF2 its top was over 0.1 eV lower (about 14% of a typical barrier) in 24, and that much higher in 11. Only 10 of the lower ones were converged saddles that lead to the products, and those were at most 0.5 eV lower.", "As a test of the program alone, VASP made r²SCAN+rVV10 single points on the same structures for 1099 steps of smaller fragments without spin. Its barriers differed from our DFT code's by a mean 0.004 eV (0.6% of their mean size), and by at most 0.03."], "outcome": "The top is a saddle that was converged on DFT's forces, with a negative curvature along its mode. DFT relaxations from its two sides gave the structures before and after it. Those could stop at 0.05 eV/Å, so either may be a shelf and no true minimum.", "top_above_the_reactants_eV": {"r²SCAN+rVV10": 2.8, "optB88-vdW": 2.61, "RPBE": 3.07}, "reaction_energy_eV": {"rev-vdW-DF2": 0.83, "r²SCAN+rVV10": 0.78, "optB88-vdW": 0.78, "RPBE": 1.29, "range": "0.51 eV, 55% of their mean size (0.05 eV without RPBE)", "signs": "agree"}, "rates": {"about": "By transition-state theory, at kT/h over the highest in free energy of the top and the two sides, with no tunnelling, diffusion or count of equivalent paths. Where two fragments meet, a constant is per site, and is to be multiplied by both coverages. The adsorbate's atoms vibrate harmonically on a rigid slab, with imaginary modes and those under 50 cm⁻¹ raised to that, which understates the entropy of what is loosely bound.", "°C": [200, 300, 400], "forward": {"rev-vdW-DF2_zero_point_change_to_the_top_eV": -0.07, "rev-vdW-DF2_prefactor_over_the_top_at_300_°C_per_s": "1.1e+12", "log10_rate_constant_per_s": {"rev-vdW-DF2": [-15.7, -10.9, -7.5], "r²SCAN+rVV10": [-17.1, -12.0, -8.4], "optB88-vdW": [-15.0, -10.2, -6.9], "RPBE": [-19.8, -14.3, -10.4], "range": [4.8, 4.1, 3.5], "range_without_RPBE": [2.1, 1.8, 1.5]}}, "backward": {"rev-vdW-DF2_zero_point_change_to_the_top_eV": -0.03, "rev-vdW-DF2_prefactor_over_the_top_at_300_°C_per_s": "4.9e+12", "log10_rate_constant_per_s": {"rev-vdW-DF2": [-6.7, -3.3, -0.9], "r²SCAN+rVV10": [-8.6, -4.8, -2.2], "optB88-vdW": [-6.5, -3.1, -0.8], "RPBE": [-5.9, -2.7, -0.4], "range": [2.7, 2.1, 1.8], "range_without_RPBE": [2.1, 1.7, 1.4]}}}, "in_rev-vdW-DF2": {"apart": {"TaCp(NH)*": "Ta to 2 N and 4 Ta; C to 1 Ta; N to 2 Ta", "Ta(NH)*": "Ta to 1 N and 4 Ta; N to 2 Ta", "(Cp)*": "C to 1 Ta (×2); C to 2 Ta; C to 3 Ta"}, "along_the_path": {"before": {"eV_against_the_top_on_the_structures_mesh": -0.21, "parting_Ta1–C4_Å": 2.16, "bonded": "Ta to 1 N and 2 Ta; C to 1 Ta (×3); C to 2 Ta; N to 2 Ta"}, "top": {"eV_against_the_top_on_the_structures_mesh": 0.0, "parting_Ta1–C4_Å": 3.51, "bonded": "Ta to 1 N and 2 Ta; C to 1 Ta (×2); C to 2 Ta; N to 2 Ta"}, "after": {"eV_against_the_top_on_the_structures_mesh": -0.47, "parting_Ta1–C4_Å": 4.09, "bonded": "Ta to 1 N and 3 Ta; C to 1 Ta (×2); C to 3 Ta; H to 1 Ta; C to 2 Ta; N to 2 Ta"}}, "at_the_top": {"bonds_to_the_slab_Å": {"Ta1–N(s)": [1.9], "Ta1–Ta(s)": [2.88], "C6–Ta(s)": [2.43], "C8–Ta(s)": [2.36, 2.53], "C10–Ta(s)": [2.24], "N12–Ta(s)": [2.15, 2.29]}, "own_bonds_Å": {"C2–C4": 1.37, "C4–C6": 1.48, "C6–C8": 1.53, "C2–C10": 1.46, "C8–C10": 1.53, "Ta1–N12": 2.01}, "bader_charge_e": -1.26, "bader_charges_e": {"Ta1": 0.96, "C2": -0.05, "C4": -0.07, "C6": -0.31, "C8": -0.42, "C10": -0.3, "N12": -1.42}, "work_function_eV": {"clean": 4.28, "with_it": 3.77}, "d_band_centre_of_the_bonded_atoms_when_clean_eV": 0.91, "largest_move_of_a_slab_atom_Å": 0.15, "wavenumbers_cm-1": "31 87 108 125 181 195 227 244 278 328 411 538 548 632 673 699 759 775 783 837 851 854 929 940 950 1020 1058 1062 1157 1178 1245 1315 1475 2615 2960 3019 3059 3082 3116", "structure_Å": "Ta1 0.00 0.00 1.40; C2 3.39 -0.20 2.45; H3 2.86 0.42 3.18; C4 3.09 -1.49 2.14; H5 2.27 -2.09 2.53; C6 4.04 -1.99 1.11; H7 4.38 -3.04 1.35; C8 5.16 -0.96 1.03; H9 6.13 -1.28 1.43; C10 4.56 0.27 1.71; H11 5.25 0.95 2.22; N12 0.08 1.89 0.71; H13 0.89 2.29 1.24; Ta(s) 0.69 0.89 -1.25; Ta(s) -0.68 -1.72 -0.55; N(s) 1.17 -0.77 0.11; Ta(s) 2.60 -1.87 -0.84; Ta(s) 6.00 -1.76 -1.22; Ta(s) 4.74 0.83 -0.45; Ta(s) -0.65 3.49 -0.52"}}, "doubts": ["Some of these results are doubtful; see the notes after them."], "notes_on_the_results": {"doubts": ["On a rigid slab the saddle has no imaginary mode, so its lowest one is left out of the rates."]}, "run_times": ["a search for a fragment's poses with the learned potential PET-MAD (109 atoms): 879 s on 16 vCPUs (AMD EPYC).", "a search for a step's saddles with the learned potential PET-MAD (109 atoms): 6,838 s on 16 vCPUs (Intel Xeon).", "rev-vdW-DF2 search for a saddle and its ends in our DFT code, with the learned potential PET-MAD choosing the steps, 2 runs (109 atoms): 2,388 to 14,784 s each on 16 vCPUs (Intel Xeon).", "rev-vdW-DF2 relaxation of a slab in our DFT code (96 atoms): 72 s on 16 vCPUs (AMD EPYC).", "rev-vdW-DF2 single point on a slab in our DFT code, with a search for lower electronic states, 3 runs (96 to 109 atoms): 88 to 1,253 s each on 16 vCPUs (AMD EPYC, Intel Xeon).", "r²SCAN+rVV10 single point on a slab in our DFT code, with a search for lower electronic states, 2 runs (96 to 109 atoms): 280 to 955 s each on 16 vCPUs (AMD EPYC, Intel Xeon).", "optB88-vdW single point on a slab in our DFT code, with a search for lower electronic states, 2 runs (96 to 109 atoms): 127 to 278 s each on 16 vCPUs (Intel Xeon).", "RPBE single point on a slab in our DFT code, with a search for lower electronic states, 2 runs (96 to 109 atoms): 103 to 193 s each on 16 vCPUs (Intel Xeon).", "searches for saddles and their ends with a learned potential, and not DFT (109 atoms): 32 s on one shared H100.", "rev-vdW-DF2 force constants of an adsorbate by finite differences in our DFT code, 3 runs (109 atoms): 612 to 3,099 s each on 16 vCPUs (AMD EPYC, Intel Xeon)."]}